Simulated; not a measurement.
{"property": "capture of carriers at a defect's level", "host": "crystalline InGaZnO₄, with Ga and Zn ordered in rows", "formula": "InGaZnO4", "space_group": "P2/m", "defect": "Ga on a site of Zn next to N on a site of O", "symbol": "Ga_Zn–N_O", "level": "(+3/+2)", "lies_on": "site 4 of O's 4 kinds (3 In and 1 Zn at a mean 2.12 Å in the crystal)", "method": "Every value is calculated by DFT, and not measured, in our plane-wave PAW DFT code. Each is under its method's name: the screened hybrid HSE06; DD-r²SCAN, which is r²SCAN with a share of 1/ε∞ = 0.247 of unscreened exact exchange; the middle-range hybrid HISS; or plain r²SCAN, whose gap is too narrow. The cell has 168 sites, on r²SCAN's lattice, with one mean-value k-point and smooth cutoffs centred on 510 eV (HSE06 and HISS) and 540 eV (DD-r²SCAN and r²SCAN). Each charge's start came from a search of many sites, shapes and spins in r²SCAN and HSE06, on an earlier build. HSE06 relaxed those starts. To find two states that a downhill path joins, one charge's structure is then given the other charge and relaxed. Each method relaxed both states at those spins, and followed each along the line through the minima, with closed shells kept unpolarised. Lower electronic states were searched for at both minima's structures, and not at the other points. The points take a looser SCF tolerance than the default, which moved a test's energy by under 0.2 meV. Where the carrier leaves its orbital on the defect, the difference of the two curves is extended as a straight line. Levels have Kumagai and Oba's correction (Phys. Rev. B 89, 195205), and count from that method's own band edges. The ions beyond the cell are added, as a second vibration that a point charge displaces, to the relaxation energies, Huang–Rhys factors, light, barriers and cross-sections. Cross-sections follow Alkauskas, Yan and Van de Walle (Phys. Rev. B 90, 075202), on each method's anharmonic curves. All take HSE06's electron–phonon coupling with the bands within 26 meV of the edge, uncorrected for the cell's charge, and a point charge's Sommerfeld factor at HSE06's harmonic mean mass. That analysis is by our own code. There is no spin–orbit coupling, dispersion term, vibrational entropy or narrowing of the gap by vibrations.", "lab_check": {"result": "This kind missed most of the marks that were set before it was compared with measurements. Only its levels passed. The figures are HSE06's, mostly for Si, Ge and GaN, and no gate oxide or silicon nitride was checked.", "levels": "Passed in HSE06 and DD-r²SCAN, and missed in the other two. 55 of 57 were found, and missed by 0.13 eV on average (10% of the gap), and by up to 0.67. DD-r²SCAN's missed by 0.13, HISS's by 0.18 and r²SCAN's by 0.28. Differences within a host missed by 0.14 eV, which is 90% of their mean size, though those over 0.2 eV had the right sign in 93% of pairs. The only three in oxides (Ga₂O₃ and ZnO) were all about 0.4 eV too shallow (34 to 71% of their depth). HSE06's gaps of GaN and AlN are 8% too narrow, and the other hybrids' 5 to 16% too wide. Oxides' gaps may be further off.", "relaxation_energies": "Missed. 20 were too large by 0.17 eV on average (53% of the measured mean), as an offset and not a factor, and the other hybrids' were larger still. In GaN about 0.07 eV of that comes from how the measured ones are defined. Changes within a host were good to 28%, and those over 0.1 eV had the right sign in 96% of pairs. Ten phonon energies were 37% too low, largely as they leave out the ions beyond the cell.", "light": "Missed. All 16 energies were too low, by 0.45 eV on average (17%; DD-r²SCAN's missed by 12% and HISS's by 11%) and by up to 1.3 in ZnO, though changes over 0.2 eV within a host all had the right sign. Ten widths in GaN were within 11% on average, but their order was unreliable.", "cross_sections": "Missed badly. 30 of 44 got a value. The 16 that release under three times their relaxation energy were off by a median factor of 10, and by up to 10⁵. The other 14 were off by a median factor of about 6,000, and by up to 10¹⁰ or more, nearly all too low, as were all 7 at attractive centres.", "barriers": "Missed. The cross-sections' own had a value for only 11, which missed by 0.02 eV on average, or as much as their size. Of the 16 classical barriers on the curves, 8 were under 0.1 eV, and the rest were 0.12 to 2.3 eV. So a high barrier or a small cross-section here doesn't show that the real capture is slow."}, "known_error": "A random sample, of 69 levels of 25 defects, was repeated in HSE06 in a cell about twice as large, at one k-point. In gaps over 2 eV the levels moved by 0.3% of the gap on average, the relaxation energies by 1.5% of their mean and the barriers by 5% of theirs. In narrower gaps those were 1.3%, 7% and 27%, the last mostly in a few cases. Cross-sections typically moved under twofold, but at worst by over 10⁵ (in Ge). By the later, fuller set of those repeats, about one in nine distances between the minima, and one in seven Huang–Rhys factors, moved by 10% or more. Searching 26 crossings in all coordinates changed their barriers by about 20% of their mean, and lowered 5 by over 0.1 eV. In a small cell, VASP's HSE06 repeated 172 sums of the two relaxation energies to 0.3% of their mean in the wider gaps, and to 0.5% in the narrower. In one more it ended in another electronic state, and was 55% higher. A barrier that rests on an extended curve is rough. Searching 61 defects again, with three times the random moves, found a lower state at 7 of their 183 stable charges (4%).", "definitions": "Q is the mass-weighted distance along the straight line from the higher charge's minimum (x = 0) to the lower's (x = 1). A charge's relaxation energy is its energy at the other's structure above its own minimum. Its phonon energy is from the cell's curvature along Q about that minimum, and its Huang–Rhys factor counts the phonons in its relaxation. A barrier on the curves is the least classical energy at which the two states meet, with the carrier at its band's edge. Tunnelling or a crossing off the line can make a real activation energy far lower, and a repulsive centre's field adds to it. Marcus's is (released − λ)²/4λ, for the mean relaxation energy λ, where the two are within twofold. A capture is inverted if it releases more than the final charge's relaxation energy. Light's energies are vertical ones, between the level and that band's edge. They're given where they lie in the gap and both charges keep the carrier on the defect, and don't show that it glows. A width is at half height, for a Gaussian. It takes one vibration along the line for all those in the cell, and so is narrower than they would give wherever soft and stiff ones both take part. A cross-section is for direct capture by many phonons alone, into one final structure, and is the coefficient over √(3kT/m), with the density-of-states mass. It leaves out capture through excited or hydrogen-like states, other vibrations, Auger capture and light, so a real one can be far larger. The carrier is taken to be in its band, though many oxides trap holes by themselves. A host's atom between the sites, with an empty site beside it, has sometimes just swung aside by about 1 Å, with its bonds whole. A small v is a vacancy.", "notes_with_values_in_HSE06_unless_they_name_another_method": ["Some of these results are doubtful; see the notes after them."], "band_gap_eV": {"HSE06": 3.02, "DD-r²SCAN": 4.08, "HISS": 4.04, "r²SCAN": 1.79}, "level_above_valence_band_eV": {"HSE06": 1.8, "DD-r²SCAN": 2.42, "HISS": 2.38, "r²SCAN": 0.88}, "distance_between_the_minima_u½Å": {"HSE06": 7.28, "DD-r²SCAN": 7.17, "HISS": 6.98, "r²SCAN": 7.78}, "longest_move_of_an_atom_Å": {"HSE06": 0.49, "DD-r²SCAN": 0.46, "HISS": 0.42, "r²SCAN": 0.58}, "part_of_each_relaxation_energy_from_ions_beyond_the_cell_eV": 0.26, "states": [{"charge": 3, "net_spin_μB": 1, "structure_in_HSE06": "One Ga lies on a 5-fold site of Zn, with 4 O at 1.87 to 2.04 Å and 1 N at 1.95 Å. One N lies 0.37 Å from a 4-fold site of O, with 1 O at 1.35 Å, 1 Ga at 1.95 Å and 1 In at 2.16 Å. A 4-fold site of O is empty, 4.60 Å from the Ga and 3.17 Å from the N. Those two atoms are 1.95 Å apart. Of the host's other atoms, these have drawn together: In–O from 3.38 to 2.34 Å and In–O from 3.38 to 2.33 Å. Of the host's other atoms, these have drawn apart: O–In from 2.15 to 2.93 Å.", "relaxation_is_a_rough_one_from_an_extended_curve_in": "r²SCAN", "relaxation_energy_eV": {"HSE06": 1.83, "DD-r²SCAN": 1.9, "HISS": 1.93, "r²SCAN": 1.73}, "phonon_energy_meV": {"HSE06": 21, "DD-r²SCAN": 21, "HISS": 21, "r²SCAN": 21}, "Huang_Rhys_factor": {"HSE06": 78.0, "DD-r²SCAN": 81.0, "HISS": 83.0, "r²SCAN": 74.0}}, {"charge": 2, "net_spin_μB": 0, "structure_in_HSE06": "One O lies between the sites, with 1 N at 1.51 Å and 2 In at 1.99 to 2.08 Å. One Ga lies on a 5-fold site of Zn, with 4 O at 1.88 to 2.27 Å and 1 N at 1.91 Å. One N lies on a 4-fold site of O, with 1 O at 1.51 Å, 1 Ga at 1.91 Å and 2 In at 2.13 to 2.22 Å. A 4-fold site of O is empty, 1.43 Å from the O, 4.37 Å from the Ga and 2.89 Å from the N. Of the host's other atoms, these have drawn together: In–O from 3.38 to 2.33 Å.", "relaxation_energy_eV": {"HSE06": 1.29, "DD-r²SCAN": 1.36, "HISS": 1.39, "r²SCAN": 1.15}, "phonon_energy_meV": {"HSE06": 17, "DD-r²SCAN": 17, "HISS": 18, "r²SCAN": 16}, "Huang_Rhys_factor": {"HSE06": 64.0, "DD-r²SCAN": 68.0, "HISS": 68.0, "r²SCAN": 61.0}}], "electron_capture": {"reaction": "Ga_Zn–N_O(+3) + e⁻ → Ga_Zn–N_O(+2)", "centre": "attractive", "energy_released_eV": {"HSE06": 1.22, "DD-r²SCAN": 1.66, "HISS": 1.66, "r²SCAN": 0.91}, "barrier_on_the_curves_eV": {"HSE06": 0.0, "DD-r²SCAN": 0.03, "HISS": 0.02, "r²SCAN": 0.03}, "Marcus's_barrier_eV": {"HSE06": 0.02, "DD-r²SCAN": 0.0, "HISS": 0.0, "r²SCAN": 0.05}, "emitted_light_eV": {"DD-r²SCAN": 0.3, "HISS": 0.27}, "absorbed_light_that_frees_the_carrier_eV": {"DD-r²SCAN": 3.56, "HISS": 3.59}, "doubts_on_the_cross_section": "A value over 1.7e-13 cm² passes what s-wave scattering allows at 300 K, so it only shows that the capture is very fast.", "direct_multiphonon_cross_section_at_300_K_cm²": {"HSE06": 2.5e-13, "DD-r²SCAN": 9.9e-14, "HISS": 1.1e-13, "r²SCAN": 1.4e-13}, "its_range_among_the_hybrids_in_decades": 0.4, "in_HSE06": {"coupling_eV_per_u½Å": 0.013, "coupling_taken_at": "Ga_Zn–N_O(+2)", "Sommerfeld_factor_at_300_K": 21.0, "coefficient_at_300_K_cm³_per_s": 5.9e-06, "cross_section_cm²": {"150 K": 5.9e-13, "450 K": 1.4e-13}, "its_activation_energy_near_300_K_eV": -0.03}}, "hole_capture": {"reaction": "Ga_Zn–N_O(+2) + h⁺ → Ga_Zn–N_O(+3)", "centre": "repulsive", "energy_released_eV": {"HSE06": 1.8, "DD-r²SCAN": 2.42, "HISS": 2.38, "r²SCAN": 0.88}, "barrier_rests_on_an_extended_curve_in": "DD-r²SCAN", "barrier_on_the_curves_eV": {"HSE06": 0.0, "DD-r²SCAN": 0.05, "HISS": 0.04}, "Marcus's_barrier_eV": {"HSE06": 0.01, "DD-r²SCAN": 0.1, "HISS": 0.08, "r²SCAN": 0.05}, "emitted_light_eV": {"DD-r²SCAN": 0.52, "HISS": 0.45}, "absorbed_light_that_frees_the_carrier_eV": {"DD-r²SCAN": 3.79, "HISS": 3.78}, "doubts_on_the_cross_section": "The coupling along the line is very weak, as it is where symmetry forbids it, so other vibrations, or a band just past the edge, may carry the capture. A point charge overstates the repulsion of so heavy or weakly screened a carrier.", "direct_multiphonon_cross_section_at_300_K_cm²": {"HSE06": 7.8e-22, "DD-r²SCAN": 1.6e-22, "HISS": 2.3e-22, "r²SCAN": 3.8e-24}, "its_range_among_the_hybrids_in_decades": 0.7, "in_HSE06": {"coupling_eV_per_u½Å": 0.0018, "coupling_taken_at": "Ga_Zn–N_O(+3)", "Sommerfeld_factor_at_300_K": 1.3e-06, "coefficient_at_300_K_cm³_per_s": 6.3e-15, "cross_section_cm²": {"150 K": 1.7e-23, "450 K": 4.4e-21}, "its_activation_energy_near_300_K_eV": 0.12}}, "agreement_between_methods": {"the_level_lies": {"in the gap's upper half": "HSE06, DD-r²SCAN and HISS", "in the gap's lower half": "r²SCAN"}, "the_lower_barrier_on_the_curves_is": {"neither, within 0.05 eV or both too high": "HSE06, DD-r²SCAN and HISS", "the electron's": "r²SCAN"}, "the_electron's_capture_is": {"not inverted": "HSE06 and r²SCAN", "inverted": "DD-r²SCAN and HISS"}, "the_hole's_capture_is": {"not inverted": "HSE06 and r²SCAN", "inverted": "DD-r²SCAN and HISS"}, "range_of_λ_among_the_hybrids_as_percent_of_its_mean": 6}, "atoms_in_HSE06": {"orbital_that_takes_the_carrier": "By Löwdin's projections at x = 0.4 and one k-point, which can make like atoms differ, it has 70% on N1 (mostly p) and 12% on O1 (mostly p), and 0% on the half of the atoms that is furthest from the defect.", "bonds_and_near_distances_that_change_most_Å_from_+3_to_+2": ["In3–O7 2.344 → 3.240", "In3–N1 2.807 → 2.215", "In2–O8 2.328 → 2.616", "O5–Ga1 2.035 → 2.266", "O1–N1 1.347 → 1.512", "In2–O1 2.129 → 1.991"], "columns": "atom | place at x = 0, in Å from the defect's middle | move to x = 1, in Å | moments at x = 0 and 1, in μB | Bader charges likewise", "nearest_atoms": ["Ga1 | -0.47 -0.28 2.03 | 0.06 0.03 -0.23 | 0.03 0.00 | 1.96 1.93", "N1 | -0.74 -0.42 0.10 | 0.30 -0.07 -0.19 | 0.68 0.00 | -0.45 -0.94", "O1 | 0.23 0.14 -0.64 | 0.16 0.23 -0.37 | 0.17 0.00 | -0.82 -0.92", "O2 | 1.18 -1.16 2.12 | 0.02 -0.01 0.08 | 0.01 0.00 | -1.34 -1.35", "O3 | -0.40 1.60 2.15 | 0.02 0.00 -0.01 | 0.01 0.00 | -1.34 -1.34", "O4 | -2.14 -1.25 2.17 | 0.08 0.03 -0.11 | 0.00 0.00 | -1.34 -1.34", "O5 | -0.37 -0.23 4.06 | 0.00 0.01 0.01 | 0.00 0.00 | -1.34 -1.34", "In1 | -2.26 -1.31 -1.14 | 0.12 0.05 0.02 | 0.02 0.00 | 1.96 1.94", "Zn1 | 1.18 0.68 -4.36 | -0.03 0.02 -0.01 | 0.00 0.00 | 1.31 1.32", "In2 | -0.63 1.88 -1.52 | -0.10 0.03 -0.08 | 0.02 0.00 | 1.97 1.96", "In3 | 1.30 -1.49 -1.50 | -0.06 -0.03 0.41 | 0.02 0.00 | 1.97 1.97", "In4 | 2.97 1.72 -0.92 | -0.07 -0.04 0.05 | 0.00 0.00 | 1.93 1.95", "O6 | -0.45 1.58 -3.82 | -0.05 0.03 -0.07 | 0.00 0.00 | -1.33 -1.33", "O7 | 1.14 -1.18 -3.82 | 0.00 -0.03 -0.49 | 0.00 0.00 | -1.33 -1.34", "O8 | 1.15 2.60 -0.20 | 0.09 0.11 0.13 | 0.01 0.00 | -1.30 -1.30"]}, "curves_in_HSE06": {"columns": "x | Q in u½Å | the cell's energy in eV above its own minimum, of Ga_Zn–N_O(+3) | of Ga_Zn–N_O(+2). Brackets mark a point that the curve leaves out, as one charge's electrons are changing their state there or before it, and a dash one that wasn't obtained.", "points": ["-0.67 | -4.88 | 2.689 | (4.544)", "-0.54 | -3.96 | 1.475 | (3.274)", "-0.40 | -2.91 | 0.656 | 2.336", "-0.25 | -1.85 | 0.225 | 1.720", "0.00 | 0.00 | 0.000 | 1.029", "0.20 | 1.46 | 0.093 | 0.675", "0.40 | 2.91 | 0.327 | 0.413", "0.60 | 4.37 | 0.662 | 0.209", "0.80 | 5.83 | 1.077 | 0.061", "1.00 | 7.28 | 1.569 | 0.000", "1.32 | 9.59 | (2.488) | 0.234", "1.49 | 10.85 | – | 0.642", "1.68 | 12.24 | – | 1.447", "1.86 | 13.54 | – | 2.650"]}, "host_crystal": {"primitive_cell_Å": ["6.6346 0.0248 0.0275", "-1.6479 2.8543 0.0000", "1.6985 0.9806 8.6074"], "supercell_matrix": [[-2, -3, 1], [0, 3, -1], [-1, -3, -1]], "nearest_image_Å": 13.2, "means_over_directions_in_r²SCAN": {"optical_permittivity": 4.05, "static_permittivity": 11.9, "mean_longitudinal_optical_phonon_meV": 70}, "masses_of_one_band_and_valley_in_HSE06": {"electron": {"density_of_states": 0.25, "harmonic_mean": 0.25}, "hole": {"density_of_states": 2.1, "harmonic_mean": 1.7}}}, "notes_on_the_results": {"notes_with_values_in_HSE06_unless_they_name_another_method": ["Ga_Zn–N_O(+3) is never the lowest charge (a negative U), by at least 0.32 eV: +4 and +1 are equal at 0.47 eV from the valence band's edge, though their lowest states and its own aren't all on one kind of site.", "This Ga_Zn–N_O(+2) lies 1.34 eV above the lowest that was found at that charge, which lies on site 3 of O's 4 kinds (2 Ga and 2 Zn at a mean 2.03 Å in the crystal). The level between the two charges' lowest states, which needs a change of site, is at 0.46 eV from the valence band's edge.", "Ga_Zn–N_O(+2) is never the lowest charge (a negative U), by at least 0.31 eV: +4 and +1 are equal at 0.47 eV from the valence band's edge, though their lowest states and its own aren't all on one kind of site.", "In the search for starts this pair at +3 and +2 lay above its separated parts at every Fermi level, so there it isn't bound, and would last only while they can't move."]}, "run_times": ["HSE06 relaxation and search for lower electronic states in our DFT code, 4 runs (168 atoms): 23 to 64 s each on one H100.", "HSE06 in our DFT code: both charges' relaxations, the points of both curves, and the searches for lower electronic states (168 atoms): 217 s on one H100.", "HSE06 relaxation of the perfect supercell, and band edges in the primitive cell, in our DFT code (168 atoms): 20 s on one H200.", "HSE06 electron–phonon couplings with the band edges in our DFT code (168 atoms): 158 s on one H100.", "DD-r²SCAN in our DFT code: both charges' relaxations, the points of both curves, and the searches for lower electronic states (168 atoms): 321 s on one H100.", "DD-r²SCAN relaxation of the perfect supercell, and band edges in the primitive cell, in our DFT code (168 atoms): 27 s on one H200.", "HISS in our DFT code: both charges' relaxations, the points of both curves, and the searches for lower electronic states (168 atoms): 303 s on one H100.", "HISS relaxation of the perfect supercell, and band edges in the primitive cell, in our DFT code (168 atoms): 41 s on one H200.", "r²SCAN in our DFT code: both charges' relaxations, the points of both curves, and the searches for lower electronic states (168 atoms): 1,175 s on 32 vCPUs (AMD EPYC 9755).", "r²SCAN relaxation of the perfect supercell, and band edges in the primitive cell, in our DFT code (168 atoms): 18 s on 32 vCPUs (AMD EPYC)."]}